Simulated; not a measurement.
{"formula": "C24H24N2O2", "space_group": "P-1", "property": "refractive index and optical absorption", "method": {"name": "r²SCAN+rVV10 by independent particles, moved to HSE06's gap, without excitons, local fields, phonons or spin–orbit coupling", "program": "dft", "known_error": "In our tests on three crystals of molecules or rare-gas atoms the refractive index was 6 to 9% too high, partly because their relaxed cells are denser than the measured ones."}, "notes": ["Local fields, which are strong in a molecule or a molecular ion, would lower the index most along its bonds, and can halve the birefringence, though they hardly changed a carbonate's.", "The onsets rest on HSE06's gap, which is too narrow in such crystals, and leave out excitons, which lower a real edge and so take back much of that error, or reverse it. In our two tests, that gap lay 0.3 and 0.4 eV above the measured edge of absorption.", "Coordinates of k are in the reciprocal axes of the conventional cell."], "caution": "The crystal's structure or ground state is in some doubt; see the notes after the results.", "structure": {"cell": {"a": 4.513, "b": 9.186, "c": 11.889, "alpha": 104.78, "beta": 96.89, "gamma": 97.6}, "sites": [["C", "2i", 0.0017, 0.2577, 0.4558], ["C", "2i", 0.068, 0.3487, 0.296], ["C", "2i", 0.1164, 0.8261, 0.4707], ["C", "2i", 0.1186, 0.7647, 0.6588], ["C", "2i", 0.2576, 0.0121, 0.8144], ["C", "2i", 0.2683, 0.3829, 0.4927], ["C", "2i", 0.3117, 0.4384, 0.3956], ["C", "2i", 0.3731, 0.8778, 0.7352], ["C", "2i", 0.3953, 0.2617, 0.9735], ["C", "2i", 0.4121, 0.3862, 0.707], ["C", "2i", 0.4554, 0.4434, 0.6021], ["C", "2i", 0.4861, 0.87, 0.1038], ["H", "2i", 0.102, 0.9676, 0.8666], ["H", "2i", 0.1252, 0.0662, 0.7584], ["H", "2i", 0.1805, 0.3862, 0.7249], ["H", "2i", 0.2668, 0.3204, 0.9203], ["H", "2i", 0.242, 0.2208, 0.0276], ["H", "2i", 0.3294, 0.8274, 0.1563], ["H", "2i", 0.3539, 0.9251, 0.0482], ["H", "2i", 0.4203, 0.6548, 0.9675], ["H", "2i", 0.4333, 0.5444, 0.2149], ["H", "2i", 0.4518, 0.2682, 0.6902], ["H", "2i", 0.527, 0.9216, 0.6826], ["H", "2i", 0.4973, 0.822, 0.7924], ["O", "2i", 0.0179, 0.3629, 0.1971], ["N", "2i", 0.2179, 0.8947, 0.4109]], "relaxed_in": "r²SCAN+rVV10", "starting_structure": "a measured one from the Crystallography Open Database"}, "values": {"refractive_index_at_long_wavelengths": 1.84, "electronic_permittivity": 3.44, "refractive_index_at_589_nm": 2.07, "refractive_index_at_589_nm_by_polarisation": {"at 42° from b": 1.6, "at 41° from c": 2.08, "at 50° from c": 2.53}, "birefringence_at_long_wavelengths": 0.464, "birefringence_at_589_nm": 0.935, "abbe_number": null, "onset_of_direct_absorption_at_1_per_μm_eV": 1.98, "onset_above_band_gap_eV": 0.36, "onset_of_direct_absorption_at_10_per_μm_eV": 2.91, "direct_absorption_at_589_nm_per_μm": 6.9, "efficiency_of_an_ideal_solar_cell_0.5_μm_thick_by_direct_absorption_percent": 11.4}, "ground_state": {"method": "r²SCAN+rVV10", "program": "dft", "energy_above_hull_meV_per_atom": 193, "magnetic_order": "none"}, "notes_on_the_results": {"notes": ["Every transition is moved up by 0.72 eV, which makes the least direct gap 1.95 eV, as in HSE06. The band gap in HSE06 is 1.62 eV, and without phonons nothing is absorbed between the two.", "The transition across r²SCAN+rVV10's least direct gap, at the zone-boundary point k = (0.5, −0.5, 0), is weak: its Kane energy 2|p|²/m is 0.05 eV, as a mean over polarisations. The first transition at that point whose mean Kane energy is 1 eV or more lies 2.28 eV higher.", "Some polarisation reaches 1 per μm at 1.95 eV, and at 2.15 eV all of them do, a spread of 0.20 eV. The first polarisation lies at 46° from c and the last at 37° from a, 81° apart.", "Up to 9 eV, the mean ε₂, smoothed by 0.1 eV, has 7 peaks, of which the lowest in energy and the most prominent are 1.2 at 2.1 eV, 1.4 at 3.5 eV, 5.2 at 4.5 eV and 2.0 at 8.6 eV.", "Light of 589 nm lies above the direct gap, so the index there is the real part of a complex one, which we haven't tested and which can change fast with the wavelength. The mean index doesn't rise from 656 nm to 486, where it is 2.02 and 1.93, so it has no Abbe number.", "The mean indices, the absorption, its onsets and the efficiency are from n and k averaged over the three principal polarisations, whose permittivities are the eigenvalues of the complex tensor. The electronic permittivity is the mean of those eigenvalues in the static limit, and so needn't be the mean index squared. At 589 nm the three polarisations have indices of 1.61, 2.08 and 2.53, and coefficients 4πk/λ of 1.8, 0.87 and 18 per μm. The onsets that are given for single polarisations are for linear ones, which needn't be these. Where the polarisations differ much, a real film or powder can be far from their mean, depending on its grains' size and orientation.", "Sunlight (AM1.5G) offers 24.8 mA/cm² above the band gap of 1.62 eV, of which a film 500 nm thick on a mirror, with no reflection at its front, absorbs 9.5 by direct transitions. With only the radiative loss of a perfect absorber with that gap, a film's efficiency would be 11.4%. With so indirect a gap a real film also absorbs with a phonon's help, as silicon does, and could be far more efficient.", "The remaining notes are on the crystal's structure and ground state.", "Its volume ends 9% smaller than in the measured structure from which it began. The calculation leaves out thermal and zero-point expansion.", "In our tests on crystals of molecules, so narrow a gap in r²SCAN+rVV10 was typically 25 to 40% narrower than HSE06's, which may itself be too narrow."]}, "run_times": {"this_property": ["HSE06 single point with band energies (52 atoms, 36 k-points, bands at 6 k-points): 55 s on 32 vCPUs (Intel Xeon).", "r²SCAN+rVV10 single point with independent-particle optics (52 atoms, 84 k-points, 42-point k-mesh for the optics, 190 bands, k·p interpolation between the k-points): 37 s on 16 vCPUs (AMD EPYC).", "r²SCAN+rVV10 single point with independent-particle optics (52 atoms, 84 k-points, 1 k-point for the optics, 62 empty bands): 49 s on 16 vCPUs (Intel Xeon).", "Together these used 52 vCPU-minutes."]}}